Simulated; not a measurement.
{"formula": "CdGaTaO5", "space_group": "C2/c", "property": "spin–orbit splittings at the band edges", "method": {"name": "r²SCAN with spin–orbit coupling", "program": "dft", "known_error": "In our tests on 11 semiconductors with no atom heavier than tellurium, r²SCAN's split-off energies were typically 5% under the measured ones (in Carrier and Wei, arXiv:cond-mat/0403409), while its gaps are usually too narrow, and its spin splittings have had only one test against measurement (Sakano et al., arXiv:1205.3005)."}, "notes": ["The bands, and so the gap, were made self-consistent with spin–orbit coupling, with no atom moved.", "The crystal has an inversion, which with time reversal keeps every level twofold, so no band's spins are split.", "Coordinates of k are in the reciprocal axes of the conventional cell.", "The remaining notes are on the crystal's structure and ground state.", "In a wide-gap oxide of Ti, V, Nb, Ta, Mo or W, the gap in r²SCAN is typically 0 to 15% below the measured edge of absorption, by our tests."], "structure": {"cell": {"a": 6.513, "b": 9.15, "c": 7.391, "beta": 113.35}, "sites": [["Cd", "4e", 0, 0.3355, 0.25], ["Ga", "4e", 0, 0.6885, 0.25], ["Ta", "4a", 0, 0, 0], ["O", "4e", 0, 0.0779, 0.25], ["O", "8f", 0.1272, 0.1926, 0.6233], ["O", "8f", 0.1903, 0.4362, 0.9312]], "relaxed_in": "r²SCAN", "starting_structure": "a calculated one from the Alexandria database"}, "values": {"r²SCAN_gap_without_the_coupling_eV": 3.08, "r²SCAN_gap_with_the_coupling_eV": 3.08, "valence_top_at": "near k = (0.25, 0, −0.21)", "conduction_bottom_at": "Γ", "valence_spin_splitting_meV": 0, "valence_spin_splitting_coefficient_α_eV_Å": 0, "conduction_spin_splitting_meV": 0, "conduction_spin_splitting_coefficient_α_eV_Å": 0}, "ground_state": {"method": "r²SCAN", "program": "dft", "energy_above_hull_meV_per_atom": 49, "magnetic_order": "none"}, "notes_on_the_results": {"notes": ["Without the coupling, neither edge is a threefold level that lies clear of the other bands, so no split-off energy is given."]}, "run_times": {"this_property": ["r²SCAN+SOC single point with band energies (16 atoms, 48 k-points, with a search for the band edges over many further k-points): 18 s on 16 vCPUs (Intel Xeon)."]}}